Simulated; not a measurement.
{"series": "Wet etching by H₃PO₄, with 1 further water molecule: Si(OH)₃ bound to N", "what_changes": "the group that leaves", "about": "These values are gathered from the members' own records, and the series may have further members that aren't given here. A pair of members is compared in the methods that have both. The methods disagree on it if two put it in opposite orders, each by more than any stated margin, and it's otherwise too close to tell if one is within that margin. Signs are counted likewise. A percentage is null where the mean size is within the margin. Agreement between methods doesn't show that they're right.", "quantities": [{"quantity": "the free-energy barrier at 25 °C, in kJ/mol, as the largest rise from the separate reactants, their complex or an intermediate", "methods_and_checks": ["Each cluster is a free molecule, whose name gives the bond that breaks after a dash, or as atoms 1 and 2 of its SMILES, and one step's rate isn't a film's etch rate. The functionals' values are def2-TZVPD single points by PySCF 2.15.1, in SMD water unless another continuum is named, on B3LYP-D4's structures, which a learned potential proposed, and with B3LYP-D4's vibrations. Any CCSD(T) is Psi4 1.11's DLPNO, with MP2's correction to the basis limit and ωB97M-V's solvation. The separate reactants are the cluster alone, and the etchant with its waters, each at 1 mol/L but for water, which is pure. Every method's barrier is along the path whose top is the lowest found by ωB97M-V, though it may start from a minimum beside that path, and every method's highest free energy is on that same path, which needn't be the lowest by the other methods. These calculations missed their check against measurements. ωB97M-V's barriers are 13 kJ/mol (17%) off on average for molecules in water, and order 49 of 53 clearly different pairs rightly, but its differences are about as far off as the measured ones are large. Against films' etch rates it's 27 kJ/mol (30%) off for Si, Ge and their compounds, and 44 (54%) too low for metals' oxides. It orders only 24 of 35 clear pairs of films rightly, and wrongly makes nitride faster than silica in dilute HF, and Ge slower than Si in H₂O₂."], "members": [{"member": "Si(OH)₃–NH₂", "note": "Associative.", "ωB97M-V": 25.8, "PBE0-D3(BJ)": 25.3, "r²SCAN-D4": 25.2, "LC-ωPBE-D3(BJ)": 29.8, "CCSD(T)": 26.5, "ωB97M-V in C-PCM": 17.7}, {"member": "Si(OH)₃–NHSiH₃", "note": "Associative.", "ωB97M-V": 34.2, "PBE0-D3(BJ)": 32.2, "r²SCAN-D4": 28.8, "LC-ωPBE-D3(BJ)": 34.8, "ωB97M-V in C-PCM": 38.2}], "agreement": {"margin": 4.0, "all methods": {"on_each_member's_sign": {"agree": 2, "disagree": 0}, "on_each_pair's_order": {"agree": 0, "disagree": 0, "too_close_to_tell": 1}}, "PBE0-D3(BJ) against ωB97M-V": {"on_each_member's_sign": {"agree": 2, "disagree": 0}, "on_each_pair's_order": {"agree": 1, "disagree": 0}, "mean_difference": -1.25, "mean_absolute_difference_as_percent_of_the_mean_size": 4.2, "mean_absolute_difference_in_changes_between_members_as_percent_of_their_mean_size": 17.9}, "r²SCAN-D4 against ωB97M-V": {"on_each_member's_sign": {"agree": 2, "disagree": 0}, "on_each_pair's_order": {"agree": 0, "disagree": 0, "too_close_to_tell": 1}, "mean_difference": -3.0, "mean_absolute_difference_as_percent_of_the_mean_size": 10.0, "mean_absolute_difference_in_changes_between_members_as_percent_of_their_mean_size": 57.1}, "LC-ωPBE-D3(BJ) against ωB97M-V": {"on_each_member's_sign": {"agree": 2, "disagree": 0}, "on_each_pair's_order": {"agree": 1, "disagree": 0}, "mean_difference": 2.3, "mean_absolute_difference_as_percent_of_the_mean_size": 7.7, "mean_absolute_difference_in_changes_between_members_as_percent_of_their_mean_size": 40.5}, "ωB97M-V in C-PCM against ωB97M-V": {"on_each_member's_sign": {"agree": 2, "disagree": 0}, "on_each_pair's_order": {"agree": 1, "disagree": 0}, "mean_difference": -2.05, "mean_absolute_difference_as_percent_of_the_mean_size": 20.2, "mean_absolute_difference_in_changes_between_members_as_percent_of_their_mean_size": 144.0}}}, {"quantity": "the path's highest free energy above the separate reactants at 25 °C, in kJ/mol", "methods_and_checks": ["Each cluster is a free molecule, whose name gives the bond that breaks after a dash, or as atoms 1 and 2 of its SMILES, and one step's rate isn't a film's etch rate. The functionals' values are def2-TZVPD single points by PySCF 2.15.1, in SMD water unless another continuum is named, on B3LYP-D4's structures, which a learned potential proposed, and with B3LYP-D4's vibrations. Any CCSD(T) is Psi4 1.11's DLPNO, with MP2's correction to the basis limit and ωB97M-V's solvation. The separate reactants are the cluster alone, and the etchant with its waters, each at 1 mol/L but for water, which is pure. Every method's barrier is along the path whose top is the lowest found by ωB97M-V, though it may start from a minimum beside that path, and every method's highest free energy is on that same path, which needn't be the lowest by the other methods. These calculations missed their check against measurements. ωB97M-V's barriers are 13 kJ/mol (17%) off on average for molecules in water, and order 49 of 53 clearly different pairs rightly, but its differences are about as far off as the measured ones are large. Against films' etch rates it's 27 kJ/mol (30%) off for Si, Ge and their compounds, and 44 (54%) too low for metals' oxides. It orders only 24 of 35 clear pairs of films rightly, and wrongly makes nitride faster than silica in dilute HF, and Ge slower than Si in H₂O₂."], "members": [{"member": "Si(OH)₃–NH₂", "ωB97M-V": -5.5, "PBE0-D3(BJ)": -9.1, "r²SCAN-D4": -14.2, "LC-ωPBE-D3(BJ)": -5.2, "CCSD(T)": -2.1, "ωB97M-V in C-PCM": -1.7}, {"member": "Si(OH)₃–NHSiH₃", "ωB97M-V": 34.2, "PBE0-D3(BJ)": 32.2, "r²SCAN-D4": 28.8, "LC-ωPBE-D3(BJ)": 34.8, "ωB97M-V in C-PCM": 38.2}], "agreement": {"margin": 4.0, "all methods": {"on_each_member's_sign": {"agree": 1, "disagree": 0, "too_close_to_tell": 1}, "on_each_pair's_order": {"agree": 1, "disagree": 0}}, "PBE0-D3(BJ) against ωB97M-V": {"on_each_member's_sign": {"agree": 2, "disagree": 0}, "on_each_pair's_order": {"agree": 1, "disagree": 0}, "mean_difference": -2.8, "mean_absolute_difference_as_percent_of_the_mean_size": 14.1, "mean_absolute_difference_in_changes_between_members_as_percent_of_their_mean_size": 4.0}, "r²SCAN-D4 against ωB97M-V": {"on_each_member's_sign": {"agree": 2, "disagree": 0}, "on_each_pair's_order": {"agree": 1, "disagree": 0}, "mean_difference": -7.05, "mean_absolute_difference_as_percent_of_the_mean_size": 35.5, "mean_absolute_difference_in_changes_between_members_as_percent_of_their_mean_size": 8.3}, "LC-ωPBE-D3(BJ) against ωB97M-V": {"on_each_member's_sign": {"agree": 2, "disagree": 0}, "on_each_pair's_order": {"agree": 1, "disagree": 0}, "mean_difference": 0.45, "mean_absolute_difference_as_percent_of_the_mean_size": 2.3, "mean_absolute_difference_in_changes_between_members_as_percent_of_their_mean_size": 0.8}, "ωB97M-V in C-PCM against ωB97M-V": {"on_each_member's_sign": {"agree": 1, "disagree": 0, "too_close_to_tell": 1}, "on_each_pair's_order": {"agree": 1, "disagree": 0}, "mean_difference": 3.9, "mean_absolute_difference_as_percent_of_the_mean_size": 19.6, "mean_absolute_difference_in_changes_between_members_as_percent_of_their_mean_size": 0.5}}}, {"quantity": "the free energy of the whole reaction with the neutral reagent, between separate molecules with no explicit water at 25 °C, in kJ/mol", "methods_and_checks": ["Each cluster is a free molecule, whose name gives the bond that breaks after a dash, or as atoms 1 and 2 of its SMILES, and one step's rate isn't a film's etch rate. The functionals' values are def2-TZVPD single points by PySCF 2.15.1, in SMD water unless another continuum is named, on B3LYP-D4's structures, which a learned potential proposed, and with B3LYP-D4's vibrations. Any CCSD(T) is Psi4 1.11's DLPNO, with MP2's correction to the basis limit and ωB97M-V's solvation. The separate reactants are the cluster alone, and the etchant with its waters, each at 1 mol/L but for water, which is pure.", "Against eight measured equilibria, ωB97M-V's net reactions are 28 kJ/mol (109%) too favourable for the four in which HF replaces a borate's OH, and 6 (47%) off on average for the rest."], "members": [{"member": "Si(OH)₃–NH₂", "ωB97M-V": -37.0, "PBE0-D3(BJ)": -35.3, "r²SCAN-D4": -38.9, "LC-ωPBE-D3(BJ)": -35.6, "CCSD(T)": -39.1, "ωB97M-V in C-PCM": -44.4}, {"member": "Si(OH)₃–NHSiH₃", "ωB97M-V": -30.0, "PBE0-D3(BJ)": -28.2, "r²SCAN-D4": -32.0, "LC-ωPBE-D3(BJ)": -28.0, "CCSD(T)": -30.6, "ωB97M-V in C-PCM": -35.9}], "agreement": {"margin": 4.0, "all methods": {"on_each_member's_sign": {"agree": 2, "disagree": 0}, "on_each_pair's_order": {"agree": 1, "disagree": 0}}, "PBE0-D3(BJ) against ωB97M-V": {"on_each_member's_sign": {"agree": 2, "disagree": 0}, "on_each_pair's_order": {"agree": 1, "disagree": 0}, "mean_difference": 1.75, "mean_absolute_difference_as_percent_of_the_mean_size": 5.2, "mean_absolute_difference_in_changes_between_members_as_percent_of_their_mean_size": 1.4}, "r²SCAN-D4 against ωB97M-V": {"on_each_member's_sign": {"agree": 2, "disagree": 0}, "on_each_pair's_order": {"agree": 1, "disagree": 0}, "mean_difference": -1.95, "mean_absolute_difference_as_percent_of_the_mean_size": 5.8, "mean_absolute_difference_in_changes_between_members_as_percent_of_their_mean_size": 1.4}, "LC-ωPBE-D3(BJ) against ωB97M-V": {"on_each_member's_sign": {"agree": 2, "disagree": 0}, "on_each_pair's_order": {"agree": 1, "disagree": 0}, "mean_difference": 1.7, "mean_absolute_difference_as_percent_of_the_mean_size": 5.1, "mean_absolute_difference_in_changes_between_members_as_percent_of_their_mean_size": 8.6}, "CCSD(T) against ωB97M-V": {"on_each_member's_sign": {"agree": 2, "disagree": 0}, "on_each_pair's_order": {"agree": 1, "disagree": 0}, "mean_difference": -1.35, "mean_absolute_difference_as_percent_of_the_mean_size": 4.0, "mean_absolute_difference_in_changes_between_members_as_percent_of_their_mean_size": 21.4}, "ωB97M-V in C-PCM against ωB97M-V": {"on_each_member's_sign": {"agree": 2, "disagree": 0}, "on_each_pair's_order": {"agree": 1, "disagree": 0}, "mean_difference": -6.65, "mean_absolute_difference_as_percent_of_the_mean_size": 19.9, "mean_absolute_difference_in_changes_between_members_as_percent_of_their_mean_size": 21.4}}}]}